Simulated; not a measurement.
{"formula": "Pd4AgSe", "space_group": "P2_1/m", "property": "electric field gradients and quadrupole couplings", "method": {"name": "r²SCAN", "program": "dft", "known_error": "In our tests on 74 crystals, 83 quadrupole couplings of various elements lay typically 10% from the measured ones, and within 25% four times in five, though small ones can be far off."}, "notes": ["The gradients are for atoms at rest. Vzz is the tensor's principal value of largest size. A site's number counts its element's sites in the structure's order."], "caution": "Some of these results are doubtful; see the notes after them.", "values": {"sites": {"Pd1": {"Vzz_1e21_V_per_m2": null}, "Pd2": {"Vzz_1e21_V_per_m2": null}, "Pd3": {"Vzz_1e21_V_per_m2": null}, "Ag": {"Vzz_1e21_V_per_m2": 3.59, "asymmetry": 0.23, "Vzz_axis": "at 50° to its shortest bond (to Pd)"}, "Se": {"Vzz_1e21_V_per_m2": 6.84, "asymmetry": 0.49}}}, "structure": {"cell": {"a": 4.862, "b": 5.709, "c": 7.222, "beta": 92.24}, "sites": [["Pd", "2a", 0, 0, 0], ["Pd", "2e", 0.1953, 0.25, 0.6828], ["Pd", "4f", 0.2951, 0.0079, 0.3616], ["Ag", "2e", 0.8007, 0.25, 0.3155], ["Se", "2e", 0.6048, 0.25, 0.8933]], "relaxed_in": "r²SCAN", "starting_structure": "a calculated one from the Alexandria database"}, "ground_state": {"method": "r²SCAN", "program": "dft", "energy_above_hull_meV_per_atom": 47, "magnetic_order": "none"}, "notes_on_the_results": {"notes": ["In 10²¹ V/m², Vzz comes out as +6.05 (asymmetry 0.29) at Pd1, +4.58 (asymmetry 0.09) at Pd2 and +4.01 (asymmetry 0.23) at Pd3. That isn't given as a value, since it's what is left of large parts that cancel, on which our codes have disagreed.", "By Löwdin's projections, Ag's d orbitals hold 9.86 electrons, and dxy + dx²−y² − (dxz + dyz)/2 − dz² is −0.02, with z along the axis of Vzz. These counts move charge from anions to cations, so they compare only between sites with like neighbours, and to about 0.03 electron. A positive imbalance makes Vzz more positive, but uneven p orbitals, which aren't counted, often outweigh it.", "At Se, a coarser mesh of k-points may change the gradient by up to a quarter, or by 0.04 × 10²¹ V/m² where it is small."]}, "run_times": {"this_property": ["r²SCAN single point with electric field gradients, 2 runs (12 atoms): 26 s (420 k-points) and 48 s (924 k-points) on 16 vCPUs (Intel Xeon).", "r²SCAN single point (12 atoms, 420 k-points): 40 s on 16 vCPUs (Intel Xeon).", "Together these used 30 vCPU-minutes."]}}